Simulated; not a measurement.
{"formula": "BaAg2MnV2O8", "space_group": "P-3", "property": "effective masses", "method": {"name": "r²SCAN+U without spin–orbit coupling or phonons, as the bare bands' conductivity masses, averaged over each edge's carriers at 300 K", "program": "The DFT code and BoltzTraP2 26.3.1"}, "notes": ["A carrier's mass is the harmonic mean over directions.", "The distance to the next band is the least at one k-point, among the states within 0.1 eV of the edge.", "A density-of-states mass is that of one band with both spins which would hold as many carriers.", "The moments are held in their order, which a real crystal may have lost at 300 K. Another order, even of nearly the same energy, can halve or double a heavy mass.", "These masses can depend strongly on the U, and with the same U two codes differed by a quarter in one of our tests. Real carriers in such a crystal may hop as small polarons, which are left out.", "The remaining notes are on the crystal's structure and ground state.", "In our tests on oxides, the gap in r²SCAN with a U missed measured ones by 0.5 eV on average, and was about as often too wide as too narrow.", "r²SCAN+U can choose the wrong magnetic order, or give one to a crystal that really has none."], "caution": "Some of these results are doubtful; see the notes after them.", "values": {"electron_mass_mₑ": 4.1, "electron_masses_by_direction_mₑ": {"in the ab plane": 4.2, "along c": 3.8}, "electron_density_of_states_mass_mₑ": 5.4, "effective_density_of_conduction_states_at_300_K_per_cm3": 3.2e+20, "conduction_bottom_at": "Γ", "distance_to_the_next_conduction_band_of_its_spin_eV": 0.03, "distance_to_the_conduction_bottom_of_the_other_spin_eV": 0.06, "hole_mass_mₑ": 11, "hole_masses_by_direction_mₑ": {"in the ab plane": 9.7, "along c": 13}, "hole_density_of_states_mass_mₑ": 11, "effective_density_of_valence_states_at_300_K_per_cm3": 8.9e+20, "valence_top_at": "L", "distance_to_the_next_valence_band_of_its_spin_eV": 0.0, "distance_to_the_valence_top_of_the_other_spin_eV": 0.69}, "structure": {"cell": {"a": 5.556, "c": 7.291}, "sites": [["Ag", "2d", "1/3", "2/3", 0.318], ["Ba", "1a", 0, 0, 0], ["Mn", "1b", 0, 0, 0.5], ["V", "2d", "1/3", "2/3", 0.7547], ["O", "2d", "1/3", "2/3", 0.9846], ["O", "6g", 0.0865, 0.3365, 0.6822]], "relaxed_in": "r²SCAN+U (U = 1.7 eV on Mn and 1 eV on V)", "starting_structure": "a measured one from the Crystallography Open Database"}, "ground_state": {"method": "r²SCAN+U", "program": "dft", "energy_above_hull_meV_per_atom": 8, "magnetic_order": "ferromagnetic", "kind_of_order_is_decided_in_this_method": false}, "notes_on_the_results": {"notes": ["The conduction band comes within 0.02 eV of its bottom at L too.", "HSE06 puts a band edge in another valley, so the masses may differ from these.", "The remaining notes are on the crystal's structure and ground state.", "The magnetic order is undecided, since the lowest states are too close to rank with confidence.", "The gap depends on the order: in r²SCAN+U and on the same k-points, another state, with opposed spins and no net moment, has a gap that is 0.06 eV wider."], "on_the_method": {"known_error": "We have no test on magnets or on bands as narrow as its electrons' and holes', whose masses depend strongly on the functional and the U, and whose real carriers often hop as small polarons."}}, "run_times": {"this_property": ["r²SCAN+U single point with band energies, 5 runs (14 atoms, 192 k-points, spin-polarised): from 16 s (bands at 52 k-points) to 48 s (bands at 320 k-points) on 16 vCPUs, summing to 2.7 min.", "BoltzTraP2, band interpolation and Boltzmann transport (14 atoms, 12 bands, 529 irreducible k-points): 10 s on 4 vCPUs (AMD EPYC).", "Together these used 44 vCPU-minutes."]}}